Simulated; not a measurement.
{"formula": "Fe2Co7Ni", "space_group": "C2/m", "property": "Bader charges", "method": {"name": "r²SCAN, with Bader's analysis of the density", "program": "our DFT code", "known_error": "In our tests on over 100 crystals, our DFT code's and VASP's mean charges of an element differed by 0.01 e in the median, and by about 0.3 e at most, in perchlorates, where our DFT code's match a calculation with all the electrons."}, "notes": ["A Bader charge is not an oxidation state: in a salt it's usually smaller, and in an alloy it also counts how the atoms share the space.", "Our own script averages the atoms' charges, and gives any maximum of the density on a bond between two like atoms of a non-metal or metalloid to those atoms.", "Electrons between the atoms, as in an electride, count as an atom's unless the density has a maximum there.", "The remaining notes are on the crystal's structure and ground state.", "r²SCAN puts the magnetic metals Cr, Fe and Co too low in energy beside many of their compounds, so one that has been made can seem unstable, most of all where that element is among its competing phases.", "r²SCAN can give a metal moments that are too large, or that the real one lacks, and can choose the wrong order."], "values": {"mean_charges_e": {"Fe": 0.21, "Co": -0.03, "Ni": -0.18}, "mean_basin_volumes_Å3": {"Fe": 11.0, "Co": 11.0, "Ni": 10.8}}, "structure": {"cell": {"a": 13.071, "b": 2.495, "c": 7.012, "beta": 105.77}, "sites": [["Fe", "4i", 0.198, 0, 0.1083], ["Co", "2a", 0, 0, 0], ["Co", "4i", 0.1978, 0, 0.5902], ["Co", "4i", 0.3988, 0, 0.2052], ["Co", "4i", 0.4053, 0, 0.6967], ["Ni", "2c", 0, 0, 0.5]], "relaxed_in": "r²SCAN", "starting_structure": "a calculated one from the Alexandria database"}, "ground_state": {"method": "r²SCAN", "program": "our DFT code", "energy_above_hull_meV_per_atom": 106, "magnetic_order": "ferromagnetic"}, "run_times": {"this_property": ["Our DFT code, r²SCAN single point with Bader charges (10 atoms, 875 k-points, spin-polarised): 2.6 min on 16 vCPUs (Intel Xeon)."]}}